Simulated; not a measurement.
{"formula": "Ag2SnTeS2", "space_group": "Imm2", "property": "point defect", "of": {"defect": "Sb on Sn's site"}, "method": {"name": "DD-RSH-CAM supercell at one k-point, with the atoms held where r²SCAN+rVV10 left them after a search in PBEsol, and corrected for its size", "program": "VASP 6.6.1, with our DFT code for the band gap and the permittivities, our DFT code for the step to the valence-band top, and pydefect 0.10.1 for the correction", "known_error": "Seventeen donors' levels were 0.19 eV from measured ones on average, but the six deeper than 0.1 eV were 0.4 off and the worst 1.7. Any check of this hybrid's levels against measurement, here or in the notes, used r²SCAN's step from the supercell's highest filled level to the valence-band top. None was repeated with the hybrid's own step, which is used here. That step is calculated in our DFT code, and is taken to be the same in VASP."}, "notes": ["Those differ slightly, which adds to the error of any difference between the runs, and can by itself fail a check.", "Charges from +1 to −1 were calculated, in a supercell of 48 atoms whose images lie 10.5 Å apart. There, at one mean-value k-point, away from Γ, VASP relaxed eleven defect structures with PBEsol, and then, with r²SCAN+rVV10, the best at each charge that the defect held. A relaxation stops, often at its first step in the second functional, once it is predicted to gain under 4 meV more in the first or 8 meV in the second, and that gain is counted. One that runs out of steps may have up to 50 meV left. The size correction (after Kumagai and Oba) uses a static permittivity of 10.4 to 12.3 by axis, from our DFT code's perturbation theory with r²SCAN. That functional gives this crystal a direct gap of only 0.37 eV, so the permittivity is a rough one, from a coarse k-mesh that avoids the points of high symmetry.", "Only the nearest neighbours are listed, so longer bonds may be left out.", "The remaining notes are on the crystal's structure and ground state.", "r²SCAN+rVV10 puts Cu's and Ag's filled d levels too high, so such a compound's gap is typically 0.6 to 1.1 eV too narrow, and can close."], "caution": "Some of these results are doubtful; see the notes after them.", "values": {"host_band_gap_eV": 1.23, "stable_charges": [1, 0, -1], "transition_levels": [{"charges": "+1/0", "above_valence_band_eV": 0.72, "below_conduction_band_eV": 0.51}, {"charges": "0/-1", "above_valence_band_eV": 1.21, "below_conduction_band_eV": 0.02}]}, "structure": {"cell": {"a": 4.295, "b": 12.346, "c": 6.053}, "sites": [["Ag", "4d", 0, 0.3155, 0], ["Sn", "2a", 0, 0, 0.0825], ["Te", "2b", 0, 0.5, 0.284], ["S", "4d", 0, 0.1661, 0.286]], "relaxed_in": "r²SCAN+rVV10", "starting_structure": "a calculated one, made by putting other elements into a structure from the Materials Project or the Crystallography Open Database and relaxing it with the learned potential PET-OMat"}, "ground_state": {"method": "r²SCAN+rVV10", "program": "our DFT code", "energy_above_hull_meV_per_atom": 67, "magnetic_order": "none"}, "notes_on_the_results": {"notes": ["VASP then ran DD-RSH-CAM on three of the defect's structures and on the perfect cell, with the atoms held. Those are the states that were stable in r²SCAN or might become so, and the hybrid hasn't tested any other charge. The valence-band top is the perfect cell's highest level, moved by DD-RSH-CAM's own step from its k-point to the true top, and the gap of 1.2 eV is DD-RSH-CAM's by our DFT code. These values leave out spin–orbit coupling, which hardly changes the ground state's gap. The step from the perfect cell's highest filled level to the valence-band top is 0.33 eV, by two DD-RSH-CAM runs in our DFT code on r²SCAN+rVV10's structures: the perfect supercell at its one k-point, and the crystal's own cell on a k-mesh. Having only one k-point shifts that level, usually downwards through the exact exchange, and counting the step from it cancels that error. DD-RSH-CAM's share of exact exchange falls from 100% at short range to 11% at long range, which is the inverse of the crystal's electronic permittivity, and is half way between at 0.4 Å.", "As the Fermi level rises through the gap, the defect's charge goes from +1 to 0, then −1. (+1/0) lies 0.72 eV above the valence-band top and 0.51 eV below the conduction-band bottom. (0/−1) lies 1.21 eV above the valence-band top and 0.02 eV below the conduction-band bottom.", "Counting from the valence-band top, the study from r²SCAN+rVV10's energies, in HSE06's gap of 0.9 eV, has (+1/0) at 0.43 eV; (0/−1) at 0.86 eV. That puts (+1/0) 0.51 eV and (0/−1) 0.07 eV below HSE06's conduction-band bottom.", "At a charge of +1, it has 2 S at 2.38 Å and 2 Te at 2.82 Å, where Sn had 2 S at 2.39 Å and 2 Te at 2.81 Å. At a charge of 0, with one unpaired electron and 85% of the atoms' spin on two Te, two S and one Sb, it has 2 S at 2.44 Å and 2 Te at 2.92 Å, where Sn had 2 S at 2.39 Å and 2 Te at 2.81 Å. At a charge of −1, it has 2 S at 2.49 Å and 2 Te at 3.02 to 3.14 Å, where Sn had 2 S at 2.39 Å and 2 Te at 2.81 Å.", "Not every starting structure settled in the search for a distortion that traps an electron at a charge of +1, so a lower state at a charge of 0 may have been missed.", "The level (0/−1) lies so near the conduction-band bottom that the charge −1 may not be stable."]}, "run_times": {"this_property": ["Our DFT code, r²SCAN DFPT permittivity and Born charges with their ground state (6 atoms, 243 k-points, further k-points of its own for the field's response): 52 s on 16 vCPUs (AMD EPYC).", "Our DFT code, RPA@r²SCAN dielectric matrix at one q-point with its ground state (6 atoms, 9 k-points, 669 empty bands, 150 eV screening cutoff): 21 s on 16 vCPUs (AMD EPYC).", "Our DFT code, DD-RSH-CAM single point (6 atoms, 135 k-points): 72 s on 16 vCPUs (AMD EPYC).", "Our DFT code, DD-RSH-CAM's screened stand-in single point with band energies (6 atoms, 135 k-points, bands at 4 k-points): 1.7 min on 16 vCPUs (AMD EPYC).", "Our DFT code, r²SCAN single point, 2 runs (6 atoms): 9 s (72 k-points) and 19 s (243 k-points) on 4 vCPUs.", "Our DFT code, r²SCAN single point with band energies, 5 runs (6 atoms, 135 k-points): from 8 s (bands at 8 k-points) to 14 s (bands at 5 k-points) on 4 vCPUs, summing to 51 s.", "Our DFT code, HSE06 single point with band energies (6 atoms, 135 k-points, bands at 4 k-points): 50 s on 16 vCPUs (AMD EPYC).", "Our DFT code, HSE06 single point (6 atoms, 135 k-points): 38 s on 16 vCPUs (AMD EPYC).", "Our DFT code, r²SCAN DFPT permittivity and Born charges with their ground state (6 atoms, 48 k-points): 2.9 min on 4 vCPUs (Intel Xeon 6975P-C).", "Our DFT code, r²SCAN DFPT Γ-point phonons with their ground state (6 atoms, 48 k-points): 12 min on 4 vCPUs (Intel Xeon Platinum 8488C).", "pydefect, finite-size charge corrections, 12 runs: 2 to 3 s each on 4 vCPUs, summing to 26 s.", "Our DFT code, DD-RSH-CAM single point of the perfect supercell for the step to the valence-band top (48 atoms, 1 k-point): 25 s on 16 vCPUs (Intel Xeon).", "Our DFT code, DD-RSH-CAM single point with band edges for the step to the valence-band top (6 atoms, 120 k-points): 23 s on 16 vCPUs (Intel Xeon).", "Its runs, timed or not, include those on the perfect crystal, and the semilocal search for the defect's structures."]}}